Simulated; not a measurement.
{"formula": "W3Pt11", "space_group": "Amm2", "property": "orbital make-up of the electronic states", "method": {"name": "r²SCAN, with Löwdin's projections of the states", "program": "our DFT code", "known_error": "In our tests on 61 crystals, our DFT code and VASP agreed within 0.05 eV on a centre and 1 point on a share nine times in ten, but another choice of orbitals often changes a share by 10 to 60% of itself, and typically moves a centre by 0.1 eV, or by 0.3 for an early metal's d and 0.7 for a metal's p."}, "notes": ["Our DFT code projects the states on free atoms' orbitals, made orthogonal by Löwdin's method, and our own script averages over energy, so counts and shares are approximate.", "A shell's centre is the mean energy of the middle 80% of its filled states, over all its element's atoms, and its marks are the means around their 10% and 90% points. Its count includes its share of the bonds, so a formally empty shell has one too.", "Energies are from the Fermi level, and states are counted down to −12 eV, or −17 for W 5d. A shell may have gaps between its marks, so its centre is a mean and needn't be a level. Weight in a distant band can pull a mark far out, and the centre too.", "Densities of states are of both spins, and are converged to about 5%, except beside narrow peaks and in dips. Those at the Fermi level are averaged over about 0.1 eV, so beside a steep edge they take in its tail.", "The rest of the states lies in shells that aren't named, such as most elements' outer s, or in no orbital, as between the atoms. Most metals' empty p shells aren't projected on, so their neighbours' counts and shares take in part of that weight.", "These states are calculated without spin–orbit coupling, which would split Pt 5d and W 5d."], "structure": {"cell": {"a": 4.57, "b": 19.346, "c": 4.826}, "sites": [["W", "2a", 0, 0, 0], ["W", "4e", 0.5, 0.1445, 0.3309], ["Pt", "2b", 0.5, 0, 0.3121], ["Pt", "4d", 0, 0.0705, 0.4996], ["Pt", "4d", 0, 0.141, 0.0122], ["Pt", "4d", 0, 0.2119, 0.4995], ["Pt", "4e", 0.5, 0.071, 0.8288], ["Pt", "4e", 0.5, 0.2148, 0.8289]], "relaxed_in": "r²SCAN", "starting_structure": "a calculated one from the Open Quantum Materials Database"}, "values": {"filled_shells": {"W 5d": {"electrons_per_atom": 4.8, "centre_eV": -3.72, "lower_mark_eV": -6.9, "upper_mark_eV": -0.8}, "Pt 5d": {"electrons_per_atom": 8.9, "centre_eV": -3.97, "lower_mark_eV": -6.6, "upper_mark_eV": -1.2}}, "states_at_the_fermi_level_per_eV_per_atom": 0.65, "mean_states_per_eV_per_atom_in_ranges_from_the_fermi_level": {"−1.5 to 0 eV": 0.84, "−0.3 to 0 eV": 0.7, "0 to 0.3 eV": 0.63, "0 to 1.5 eV": 0.75}, "shares_at_the_fermi_level_percent": {"Pt 5d": 60, "W 5d": 27, "the rest": 13}, "states_at_the_fermi_level_per_eV_per_atom_of_its_element": {"W 5d": 0.83, "Pt 5d": 0.5}}, "ground_state": {"method": "r²SCAN", "program": "our DFT code", "energy_above_hull_meV_per_atom": 27, "magnetic_order": "none"}, "notes_on_the_results": {"notes": ["Within 1.5 eV of the Fermi level the density of states, per eV and atom and averaged over about 0.1 eV, is highest (1.16) at +1.40 eV. Within 1.5 eV of the Fermi level it is lowest (0.52) at +0.50 eV."]}, "run_times": {"this_property": ["Our DFT code, r²SCAN single point with density of states (14 atoms, 8×8×8 k-mesh, 2,940-point k-mesh for the density of states): 4.3 min on 16 vCPUs (Intel Xeon)."]}}